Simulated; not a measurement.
{"series": "Wet etching by water, with no further water molecules: In(OH)₂(H₂O) bound to an element of group V", "what_changes": "the group that leaves", "about": "These values are gathered from the members' own records, and the series may have further members that aren't given here. A pair of members is compared in the methods that have both. The methods disagree on it if two put it in opposite orders, each by more than any stated margin, and it's otherwise too close to tell if one is within that margin. Signs are counted likewise. A percentage is null where the mean size is within the margin. Agreement between methods doesn't show that they're right.", "quantities": [{"quantity": "the free-energy barrier at 25 °C, in kJ/mol, as the largest rise from the separate reactants, their complex or an intermediate", "methods_and_checks": ["Each cluster is a free molecule, whose name gives the bond that breaks after a dash, or as atoms 1 and 2 of its SMILES, and one step's rate isn't a film's etch rate. The functionals' values are def2-TZVPD single points by PySCF 2.15.1, in SMD water unless another continuum is named, on B3LYP-D4's structures, which a learned potential proposed, and with B3LYP-D4's vibrations. Any CCSD(T) is Psi4 1.11's DLPNO, with MP2's correction to the basis limit and ωB97M-V's solvation. The separate reactants are the cluster alone, and the etchant with its waters, each at 1 mol/L but for water, which is pure. Every method's barrier is along the path whose top is the lowest found by ωB97M-V, though it may start from a minimum beside that path, and every method's highest free energy is on that same path, which needn't be the lowest by the other methods. These calculations missed their check against measurements. ωB97M-V's barriers are 13 kJ/mol (17%) off on average for molecules in water, and order 49 of 53 clearly different pairs rightly, but its differences are about as far off as the measured ones are large. Against films' etch rates it's 27 kJ/mol (30%) off for Si, Ge and their compounds, and 44 (54%) too low for metals' oxides. It orders only 24 of 35 clear pairs of films rightly, and wrongly makes nitride faster than silica in dilute HF, and Ge slower than Si in H₂O₂.", "A metal starts with at most four neighbours here, fewer than it has in many solids, and so may react far more easily than its film. Its levels include its uptake of water, which is taken to be fast, so they aren't like for like with a nonmetal's. It can take up only the case's own few waters, which it shares with any second metal, so it may still have too few."], "members": [{"member": "In(OH)₂(H₂O)–PH₂", "note": "Hydrolysis.", "ωB97M-V": 109.8, "PBE0-D3(BJ)": 91.9, "r²SCAN-D4": 87.0, "LC-ωPBE-D3(BJ)": 94.0, "CCSD(T)": 113.5, "ωB97M-V in C-PCM": 106.4}, {"member": "In(OH)₂(H₂O)–AsH₂", "note": "Hydrolysis.", "ωB97M-V": 116.8, "PBE0-D3(BJ)": 101.9, "r²SCAN-D4": 98.5, "LC-ωPBE-D3(BJ)": 100.5, "CCSD(T)": 124.9, "ωB97M-V in C-PCM": 126.0}], "agreement": {"margin": 4.0, "all methods": {"on_each_member's_sign": {"agree": 2, "disagree": 0}, "on_each_pair's_order": {"agree": 1, "disagree": 0}}, "PBE0-D3(BJ) against ωB97M-V": {"on_each_member's_sign": {"agree": 2, "disagree": 0}, "on_each_pair's_order": {"agree": 1, "disagree": 0}, "mean_difference": -16.4, "mean_absolute_difference_as_percent_of_the_mean_size": 14.5, "mean_absolute_difference_in_changes_between_members_as_percent_of_their_mean_size": 42.9}, "r²SCAN-D4 against ωB97M-V": {"on_each_member's_sign": {"agree": 2, "disagree": 0}, "on_each_pair's_order": {"agree": 1, "disagree": 0}, "mean_difference": -20.5, "mean_absolute_difference_as_percent_of_the_mean_size": 18.1, "mean_absolute_difference_in_changes_between_members_as_percent_of_their_mean_size": 64.3}, "LC-ωPBE-D3(BJ) against ωB97M-V": {"on_each_member's_sign": {"agree": 2, "disagree": 0}, "on_each_pair's_order": {"agree": 1, "disagree": 0}, "mean_difference": -16.0, "mean_absolute_difference_as_percent_of_the_mean_size": 14.2, "mean_absolute_difference_in_changes_between_members_as_percent_of_their_mean_size": 7.1}, "CCSD(T) against ωB97M-V": {"on_each_member's_sign": {"agree": 2, "disagree": 0}, "on_each_pair's_order": {"agree": 1, "disagree": 0}, "mean_difference": 5.9, "mean_absolute_difference_as_percent_of_the_mean_size": 5.2, "mean_absolute_difference_in_changes_between_members_as_percent_of_their_mean_size": 62.9}, "ωB97M-V in C-PCM against ωB97M-V": {"on_each_member's_sign": {"agree": 2, "disagree": 0}, "on_each_pair's_order": {"agree": 1, "disagree": 0}, "mean_difference": 2.9, "mean_absolute_difference_as_percent_of_the_mean_size": 5.6, "mean_absolute_difference_in_changes_between_members_as_percent_of_their_mean_size": 180.0}}}, {"quantity": "the path's highest free energy above the separate reactants at 25 °C, in kJ/mol", "methods_and_checks": ["Each cluster is a free molecule, whose name gives the bond that breaks after a dash, or as atoms 1 and 2 of its SMILES, and one step's rate isn't a film's etch rate. The functionals' values are def2-TZVPD single points by PySCF 2.15.1, in SMD water unless another continuum is named, on B3LYP-D4's structures, which a learned potential proposed, and with B3LYP-D4's vibrations. Any CCSD(T) is Psi4 1.11's DLPNO, with MP2's correction to the basis limit and ωB97M-V's solvation. The separate reactants are the cluster alone, and the etchant with its waters, each at 1 mol/L but for water, which is pure. Every method's barrier is along the path whose top is the lowest found by ωB97M-V, though it may start from a minimum beside that path, and every method's highest free energy is on that same path, which needn't be the lowest by the other methods. These calculations missed their check against measurements. ωB97M-V's barriers are 13 kJ/mol (17%) off on average for molecules in water, and order 49 of 53 clearly different pairs rightly, but its differences are about as far off as the measured ones are large. Against films' etch rates it's 27 kJ/mol (30%) off for Si, Ge and their compounds, and 44 (54%) too low for metals' oxides. It orders only 24 of 35 clear pairs of films rightly, and wrongly makes nitride faster than silica in dilute HF, and Ge slower than Si in H₂O₂.", "A metal starts with at most four neighbours here, fewer than it has in many solids, and so may react far more easily than its film. Its levels include its uptake of water, which is taken to be fast, so they aren't like for like with a nonmetal's. It can take up only the case's own few waters, which it shares with any second metal, so it may still have too few."], "members": [{"member": "In(OH)₂(H₂O)–PH₂", "ωB97M-V": 109.8, "PBE0-D3(BJ)": 91.9, "r²SCAN-D4": 85.5, "LC-ωPBE-D3(BJ)": 94.0, "CCSD(T)": 113.5, "ωB97M-V in C-PCM": 104.9}, {"member": "In(OH)₂(H₂O)–AsH₂", "ωB97M-V": 116.8, "PBE0-D3(BJ)": 101.6, "r²SCAN-D4": 96.6, "LC-ωPBE-D3(BJ)": 100.5, "CCSD(T)": 124.9, "ωB97M-V in C-PCM": 124.5}], "agreement": {"margin": 4.0, "all methods": {"on_each_member's_sign": {"agree": 2, "disagree": 0}, "on_each_pair's_order": {"agree": 1, "disagree": 0}}, "PBE0-D3(BJ) against ωB97M-V": {"on_each_member's_sign": {"agree": 2, "disagree": 0}, "on_each_pair's_order": {"agree": 1, "disagree": 0}, "mean_difference": -16.5, "mean_absolute_difference_as_percent_of_the_mean_size": 14.6, "mean_absolute_difference_in_changes_between_members_as_percent_of_their_mean_size": 38.6}, "r²SCAN-D4 against ωB97M-V": {"on_each_member's_sign": {"agree": 2, "disagree": 0}, "on_each_pair's_order": {"agree": 1, "disagree": 0}, "mean_difference": -22.2, "mean_absolute_difference_as_percent_of_the_mean_size": 19.6, "mean_absolute_difference_in_changes_between_members_as_percent_of_their_mean_size": 58.6}, "LC-ωPBE-D3(BJ) against ωB97M-V": {"on_each_member's_sign": {"agree": 2, "disagree": 0}, "on_each_pair's_order": {"agree": 1, "disagree": 0}, "mean_difference": -16.0, "mean_absolute_difference_as_percent_of_the_mean_size": 14.2, "mean_absolute_difference_in_changes_between_members_as_percent_of_their_mean_size": 7.1}, "CCSD(T) against ωB97M-V": {"on_each_member's_sign": {"agree": 2, "disagree": 0}, "on_each_pair's_order": {"agree": 1, "disagree": 0}, "mean_difference": 5.9, "mean_absolute_difference_as_percent_of_the_mean_size": 5.2, "mean_absolute_difference_in_changes_between_members_as_percent_of_their_mean_size": 62.9}, "ωB97M-V in C-PCM against ωB97M-V": {"on_each_member's_sign": {"agree": 2, "disagree": 0}, "on_each_pair's_order": {"agree": 1, "disagree": 0}, "mean_difference": 1.4, "mean_absolute_difference_as_percent_of_the_mean_size": 5.6, "mean_absolute_difference_in_changes_between_members_as_percent_of_their_mean_size": 180.0}}}, {"quantity": "the free energy of the whole reaction with the neutral reagent, between separate molecules with no explicit water at 25 °C, in kJ/mol", "methods_and_checks": ["Each cluster is a free molecule, whose name gives the bond that breaks after a dash, or as atoms 1 and 2 of its SMILES, and one step's rate isn't a film's etch rate. The functionals' values are def2-TZVPD single points by PySCF 2.15.1, in SMD water unless another continuum is named, on B3LYP-D4's structures, which a learned potential proposed, and with B3LYP-D4's vibrations. Any CCSD(T) is Psi4 1.11's DLPNO, with MP2's correction to the basis limit and ωB97M-V's solvation. The separate reactants are the cluster alone, and the etchant with its waters, each at 1 mol/L but for water, which is pure.", "Against eight measured equilibria, ωB97M-V's net reactions are 28 kJ/mol (109%) too favourable for the four in which HF replaces a borate's OH, and 6 (47%) off on average for the rest."], "members": [{"member": "In(OH)₂(H₂O)–PH₂", "ωB97M-V": 22.1, "PBE0-D3(BJ)": 33.1, "r²SCAN-D4": 24.9, "LC-ωPBE-D3(BJ)": 20.2, "CCSD(T)": 21.9, "ωB97M-V in C-PCM": 24.3}, {"member": "In(OH)₂(H₂O)–AsH₂", "ωB97M-V": 39.3, "PBE0-D3(BJ)": 50.1, "r²SCAN-D4": 41.3, "LC-ωPBE-D3(BJ)": 35.0, "CCSD(T)": 39.5, "ωB97M-V in C-PCM": 41.1}], "agreement": {"margin": 4.0, "all methods": {"on_each_member's_sign": {"agree": 2, "disagree": 0}, "on_each_pair's_order": {"agree": 1, "disagree": 0}}, "PBE0-D3(BJ) against ωB97M-V": {"on_each_member's_sign": {"agree": 2, "disagree": 0}, "on_each_pair's_order": {"agree": 1, "disagree": 0}, "mean_difference": 10.9, "mean_absolute_difference_as_percent_of_the_mean_size": 35.5, "mean_absolute_difference_in_changes_between_members_as_percent_of_their_mean_size": 1.2}, "r²SCAN-D4 against ωB97M-V": {"on_each_member's_sign": {"agree": 2, "disagree": 0}, "on_each_pair's_order": {"agree": 1, "disagree": 0}, "mean_difference": 2.4, "mean_absolute_difference_as_percent_of_the_mean_size": 7.8, "mean_absolute_difference_in_changes_between_members_as_percent_of_their_mean_size": 4.7}, "LC-ωPBE-D3(BJ) against ωB97M-V": {"on_each_member's_sign": {"agree": 2, "disagree": 0}, "on_each_pair's_order": {"agree": 1, "disagree": 0}, "mean_difference": -3.1, "mean_absolute_difference_as_percent_of_the_mean_size": 10.1, "mean_absolute_difference_in_changes_between_members_as_percent_of_their_mean_size": 14.0}, "CCSD(T) against ωB97M-V": {"on_each_member's_sign": {"agree": 2, "disagree": 0}, "on_each_pair's_order": {"agree": 1, "disagree": 0}, "mean_difference": 0.0, "mean_absolute_difference_as_percent_of_the_mean_size": 0.7, "mean_absolute_difference_in_changes_between_members_as_percent_of_their_mean_size": 2.3}, "ωB97M-V in C-PCM against ωB97M-V": {"on_each_member's_sign": {"agree": 2, "disagree": 0}, "on_each_pair's_order": {"agree": 1, "disagree": 0}, "mean_difference": 2.0, "mean_absolute_difference_as_percent_of_the_mean_size": 6.5, "mean_absolute_difference_in_changes_between_members_as_percent_of_their_mean_size": 2.3}}}]}